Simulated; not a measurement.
{"formula": "Bi2O2S", "space_group": "Pnnm", "property": "core-level shift in X-ray photoemission", "of": {"line": "Bi 4f", "reference": "bismuth, in space group 166"}, "method": {"name": "r²SCAN without spin–orbit coupling, with a core electron taken out of one atom in a supercell of 80 atoms, and the valence electrons relaxed (ΔSCF). Our own script subtracts the reference crystal's result", "program": "VASP 6.6.1, with our DFT code and pydefect 0.10.1 for a charged supercell's images", "known_error": "In our tests on 16 lines of oxides with a gap, 11 shifts were 0.4 to 1.5 eV above the measured ones, by 1.1 on average, and the others, which were Ti's and those of the narrow-gap Bi₂O₂Se, were up to 0.8 below them."}, "notes": ["The hole leaves the supercell charged. The screening part includes a correction of +0.20 eV for its periodic images, with the electrons' permittivity of 8.4 to 10.1 that our DFT code gives in r²SCAN.", "Counted from the valence band's top, as the known error's measurements of such crystals are too, a shift tells as much of that top as of the atom's charge. Counted from the Fermi level, as most spectra are, the line would lie higher by up to that top's real distance from the conduction band. The top is r²SCAN's, whose error differs between kinds of state, so a small shift between two crystals with unlike tops may be the functional's.", "A positive shift is a higher binding energy than the reference's. The initial-state part is from the level's depth in the ground state, and the screening part is positive where the hole is screened less well than in the reference. Satellites, vibrations and surfaces are left out.", "The level's depth is from the crystal's own cell, and the screening part from two runs of the supercell with the same settings, with the hole and without. There the hole's atom is a species of its own, and the others may have softer PAW files.", "The reference was calculated at its measured structure.", "The remaining notes are on the crystal's structure and ground state.", "Without spin–orbit coupling, the gap in r²SCAN of a compound of Pb, Bi or Po can be far wider than the real one, as it is in PbTe and Bi₂Te₃.", "With spin–orbit coupling a gap in r²SCAN is usually too narrow, so it needn't be nearer the real one than the gap without."], "caution": "Some of these results are doubtful; see the notes after them.", "values": {"binding_energy_from_the_valence_band_top_eV": 157.59, "binding_energy_shift_eV": 0.59, "initial_state_part_eV": -0.23, "screening_part_eV": 0.82, "counted_from": "the valence band's top", "reference_counted_from": "the Fermi level"}, "structure": {"cell": {"a": 3.92, "b": 11.964, "c": 3.849}, "sites": [["Bi", "4g", 0.1111, 0.3556, 0], ["O", "4g", 0.4232, 0.7486, 0], ["S", "2a", 0, 0, 0]], "relaxed_in": "r²SCAN", "starting_structure": "a calculated one from the Materials Project"}, "ground_state": {"method": "r²SCAN", "program": "our DFT code", "energy_above_hull_meV_per_atom": 0, "magnetic_order": "none"}, "notes_on_the_results": {"notes": ["In the supercell of the reference, bismuth, the hole raises the Fermi level by 0.3 eV, so these energies may all be too low by up to that much."]}, "run_times": {"this_property": ["Our DFT code, r²SCAN DFPT permittivity and Born charges with their ground state (10 atoms, 96 k-points, 96-point k-mesh for the density and further k-points of its own for the field's response): 24 s on 16 vCPUs (AMD EPYC).", "pydefect, image-charge correction: 2 s on 4 vCPUs (AMD EPYC).", "Its runs, timed or not, include those on its reference."]}}